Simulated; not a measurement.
{"formula": "In8Bi", "space_group": "I4/mmm", "property": "relaxed structure and formation energy", "method": {"name": "r²SCAN", "program": "dft", "known_error": "On alloys and other crystals with few anions or none in our tests, it missed measured formation enthalpies by 0.05 eV per atom and volumes by 1.5% on average. Its competing phases and elements may have used any of our builds. Put on one zero, their energies agreed within 0.13 meV per atom in nine of ten, but about one magnetic run in fifty ended in another state."}, "notes": ["A learned potential took the relaxation's first steps, and DFT finished it. No distortion of lower symmetry was looked for, except any that an order of spins or orbitals brings, so the crystal may be unstable against one.", "The hull is built from a list of measured and predicted phases of these elements, in the same method. Most of those were relaxed by a learned potential and then loosely by DFT, which in a few left the potential's cell as it was.", "Without spin–orbit coupling, which lowers free atoms of Tl, Pb, Bi and Po, the cohesive energy is too high.", "The states at the Fermi level are averaged over about 0.1 eV.", "A label such as In1 counts that element's sites, in the structure's order.", "Our list of phases has no other structure of this formula, so none was compared."], "values": {"formation_energy_eV_per_atom": 0.023, "energy_above_hull_meV_per_atom": 58, "cohesive_energy_eV_per_atom": 2.36, "band_gap_eV": 0.0, "states_at_fermi_level_per_eV_per_atom": 0.45, "unenhanced_sommerfeld_coefficient_mJ_per_K2_per_mol_of_atoms": 1.06, "density_g_per_cm3": 7.61, "volume_Å3_per_atom": 27.33, "magnetic_order": "none", "formation_energy_with_spin_orbit_eV_per_atom": 0.025, "band_gap_with_spin_orbit_eV": 0.0, "states_at_fermi_level_with_spin_orbit_per_eV_per_atom": 0.48, "dimensions_of_bonding": 3, "is_polar": false, "nearest_neighbours_Å": {"In–In": 3.1, "In–Bi": 3.22}, "neighbours": {"In1": "10 In at 3.18 to 3.53 Å and 2 Bi at 3.52 Å [cuboctahedron]", "In2": "11 In at 3.10 to 3.53 Å and 1 Bi at 3.22 Å [cuboctahedron]", "Bi": "12 In (4 at 3.22 and 8 at 3.52 Å) [cuboctahedron]"}, "lowest_mixture_of_other_formulas": [{"formula": "In", "space_group": "Cmce", "share_of_atoms": 0.778, "formation_energy_eV_per_atom": -0.019, "lies_below_the_elements_reference": true, "structure_is_by_analogy": true}, {"formula": "InBi", "space_group": "F-43m", "share_of_atoms": 0.222, "formation_energy_eV_per_atom": -0.087, "structure_is_from": "the Materials Project"}], "energy_above_that_mixture_meV_per_atom": 58}, "structure": {"cell": {"a": 9.547, "c": 5.398}, "sites": [["In", "8h", 0.333, 0.333, 0], ["In", "8i", 0.3377, 0, 0], ["Bi", "2a", 0, 0, 0]], "relaxed_in": "r²SCAN", "before_relaxation": {"source": "a calculated one from the Alexandria database", "space_group": "I4/mmm", "cell": {"a": 10.029, "c": 5.022}, "sites": [["In", "8h", 0.3324, 0.3324, 0], ["In", "8i", 0.3361, 0, 0], ["Bi", "2a", 0, 0, 0]]}}, "notes_on_the_results": {"notes": ["The values with spin–orbit coupling rest on a further run, with no atom moved. All the others leave it out. The coupling's change in the states at the Fermi level is only rough, above all near a band's edge, since its tetrahedra aren't corrected for the bands' curvature.", "The formation energy is relative to tetragonal In and rhombohedral Bi.", "The InBi in the mixture lies 63 meV per atom below a measured form, which is in space group P4/nmm (COD 9008957).", "No moments survive from a start with parallel spins."]}, "run_times": {"relaxation_and_ground_state": ["The learned potential PET-MAD, first guess at the structure, which DFT may not use (9 atoms): 12 s on 4 vCPUs (AMD EPYC).", "r²SCAN single point, 3 runs (9 atoms): from 4 s (160 k-points, light settings) to 12 s (160 k-points, spin-polarised, light settings) on 4 vCPUs (AMD EPYC), summing to 22 s.", "r²SCAN relaxation (9 atoms, 160 k-points, 8 steps): 29 s on 4 vCPUs (AMD EPYC).", "r²SCAN relaxation (9 atoms, 360 k-points, 11 steps): 19 s on 16 vCPUs (AMD EPYC).", "r²SCAN single point with band energies (9 atoms, 160 k-points, bands at 94 k-points): 9 s on 16 vCPUs (AMD EPYC).", "r²SCAN single point with density of states (9 atoms, 81 k-points, 648-point k-mesh for the density of states): 18 s on 4 vCPUs (AMD EPYC).", "r²SCAN+SOC single point with density of states (9 atoms, 81 k-points, 648-point k-mesh for the density of states): 23 s on 16 vCPUs (AMD EPYC).", "Together these used 19 vCPU-minutes."]}}